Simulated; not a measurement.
{"material": "amorphous SiO₂/largely crystalline HfO₂ with an oxide layer of 75% In and 25% Sr", "family": "dipole layers between amorphous silica and largely crystalline hafnia", "design": {"dopant": "In", "codopant": "Sr", "share": 25}, "added_cations_1e14_per_cm2": {"In": 5.44, "Sr": 1.81}, "method": "Learned potentials made this structure. NEP89 quenched the two films, and PET-MAD relaxed them, and then, with every mass set to 25 u, melted the middle of the stack at 5000 K, held it at 3200 K for 4.5 ps, cooled it to 1400 K in 9 ps and then to 100 K, and relaxed it. r²SCAN at 500 eV (PAW, Γ point, dipole correction) then relaxed it for up to 12 steps, towards 0.12 eV/Å. Atoms tagged 0 stayed where the potentials put them, and those tagged 2 moved as one body. The undoped stacks' and crystalline oxides' values were calculated beforehand in the DFT code, with the same PAW files. A threshold shift is the vacuum step of a blank, which is the same stack with a layer of HfO₂, less this stack's.", "check_against_measurements": "This method missed its check: for six elements, differences between mean shifts were 0.32 V off, where 0.25 was allowed and predicting no change gives 0.44. That supports a large change's direction, and not its size. The other quantities are unchecked. No measured shift was compared for In. Measured with Sr alone, in other stacks: the most negative of five caps of unknown dose (Kirsch et al., Applied Physics Letters, 2008), whose shifts were 0.25 to 0.6 V in size (Sivasubramani et al., VLSI Symposium 2007).", "limits": "There is no silicon channel, gate metal or fixed charge, and the layer was put at the interface by hand. The potentials have no explicit long-range electrostatics. PET-MAD's energies favour large dipoles more than r²SCAN's do, so it probably exaggerates differences between layers. The slab's free faces can set its gap. The melt's height is fixed by an assumed volume for each oxide, which the added thickness mostly repeats.", "note": "This is one small glass. Its step scatters from glass to glass by 0.6 to 1.2 V, depending on the layer, so only the mean of many is a prediction. A state's shares are as the DFT code divides it among the atoms, and another division would give other shares.", "zero_of_the_shifts": "The blank only adds HfO₂ to HfO₂, which should shift nothing, yet its vacuum step lies 0.26 ± 0.05 V from that of the stack with no layer, for an unknown cause. So the zero of these shifts is unsure by about that much, and those from the blank were mostly more negative than the measured ones.", "threshold_shift_of_all_cells_V": {"mean": -0.549, "standard_error": 0.076, "cells": 127, "mean_from_the_stack_with_no_layer": -0.278}, "r2SCAN": {"vacuum_step_hafnia_less_silica_eV": -0.099, "slab_gap_eV": 2.629, "highest_filled_state_shares": {"O": 0.95, "Si": 0.0, "Hf": 0.04, "In": 0.0, "Sr": 0.0}, "lowest_empty_state_shares": {"O": 0.57, "Si": 0.07, "Hf": 0.01, "In": 0.34, "Sr": 0.01}, "threshold_shift_V": -1.756, "largest_force_left_eV_per_angstrom": 0.597, "dopants": {"In": {"effective_coordination_number": 4.59, "oxygen_bond_angstrom": 2.125, "share_of_its_oxygens_on_Si": 0.61, "share_of_its_oxygens_on_Hf": 0.43}, "Sr": {"effective_coordination_number": 3.86, "oxygen_bond_angstrom": 2.451, "share_of_its_oxygens_on_Si": 0.33, "share_of_its_oxygens_on_Hf": 0.78}}, "Si_O_Si_bridges": 40, "oxygens_on_one_Si": 17, "O_O_bonds": 0}, "structure_from_the_learned_potentials": {"cell_angstrom": [10.5, 10.5, 29.0], "elements": "O O O O O O O O O O Si O O Si O Si O Si Si Si O O Si O Si Si O O O O O O O O O Si Si Si Si O O O O Si Si Si Si O O O O O O Si O Si Si Si O Si Si O O O Si O O O O O O O Hf O O Hf O O O Hf Hf O Hf O Hf Hf Hf Hf O Hf O O Hf O O O Hf Hf Hf O O O O O O O O O O O O Hf Hf O Hf Hf O O O Hf O O Hf O O O O O Hf O O O O O O Hf O O Hf O O O O Hf O In O Sr In In In O O In O O O O O Sr O In O", "tags": "0000001010011001100101110011100000010111111100110101001010111010101111111112112222111122112121221122222111122212112212111111212121221221221122221111111111111111111", "positions_angstrom": [[5.554, 1.892, 6.25], [6.562, 4.452, 5.742], [10.26, 9.547, 7.688], [0.335, 1.472, 8.806], [4.855, 10.169, 7.615], [3.696, 0.195, 5.274], [8.539, 7.565, 16.233], [0.95, 10.071, 5.361], [3.124, 8.548, 10.459], [6.982, 8.707, 7.716], [5.445, 3.518, 6.544], [2.787, 7.08, 14.153], [3.706, 2.193, 12.362], [2.313, 3.588, 6.178], [0.058, 5.784, 7.953], [3.177, 7.462, 9.234], [6.059, 4.931, 12.462], [0.138, 5.9, 6.339], [1.889, 1.726, 8.41], [2.59, 0.398, 16.316], [4.656, 7.613, 8.52], [2.616, 5.922, 9.622], [1.416, 6.815, 13.257], [8.259, 4.271, 9.811], [2.177, 0.62, 5.734], [10.296, 10.442, 9.016], [5.912, 2.928, 14.263], [2.164, 0.212, 11.818], [6.821, 1.755, 10.964], [8.821, 9.131, 5.657], [3.919, 3.954, 6.087], [5.776, 3.847, 8.134], [0.394, 7.495, 5.989], [2.238, 0.575, 7.343], [6.264, 9.827, 5.474], [5.972, 9.17, 11.646], [7.304, 8.705, 6.102], [2.577, 1.706, 11.276], [1.057, 6.308, 9.103], [5.202, 5.619, 15.353], [8.93, 0.283, 9.949], [6.051, 5.647, 9.961], [1.726, 7.702, 8.456], [0.884, 3.979, 12.388], [7.601, 5.665, 6.184], [6.919, 4.729, 8.938], [8.094, 0.767, 11.329], [4.909, 9.694, 12.747], [7.612, 5.646, 7.807], [9.806, 4.227, 11.994], [9.173, 5.46, 5.738], [8.928, 1.455, 12.545], [2.057, 3.175, 7.726], [10.387, 9.056, 6.145], [0.698, 9.577, 10.059], [5.102, 0.3, 6.13], [6.526, 6.073, 11.45], [5.566, 8.991, 8.48], [10.499, 6.048, 10.324], [1.812, 9.246, 11.164], [9.195, 5.192, 10.822], [7.103, 7.134, 5.647], [6.024, 7.534, 11.966], [1.957, 2.213, 5.312], [5.148, 3.985, 15.249], [1.336, 4.87, 5.828], [5.743, 9.397, 10.04], [8.176, 4.438, 18.999], [0.813, 3.154, 13.811], [8.157, 6.244, 11.485], [2.902, 1.587, 9.69], [7.414, 9.866, 11.952], [4.879, 2.849, 18.383], [4.04, 1.01, 15.812], [10.404, 4.226, 17.704], [1.406, 7.135, 22.194], [3.446, 7.061, 17.984], [1.364, 1.635, 20.034], [8.406, 5.769, 23.669], [10.156, 4.47, 23.298], [4.908, 1.886, 22.197], [4.908, 5.766, 23.666], [10.062, 5.352, 19.529], [5.042, 4.395, 19.587], [1.409, 2.883, 18.33], [8.43, 8.192, 18.182], [6.654, 9.718, 23.296], [6.659, 4.473, 23.296], [6.572, 6.974, 18.054], [6.791, 0.38, 19.559], [6.655, 8.246, 21.904], [1.386, 4.358, 19.786], [1.405, 1.884, 22.198], [1.528, 6.899, 19.928], [1.405, 8.575, 23.719], [8.404, 0.517, 23.673], [5.099, 8.325, 17.83], [10.096, 0.273, 19.581], [10.154, 9.72, 23.297], [3.157, 2.996, 21.912], [10.156, 2.996, 21.91], [8.403, 8.576, 23.716], [4.91, 3.326, 23.723], [4.887, 6.863, 20.108], [1.454, 9.581, 19.776], [3.088, 4.308, 17.847], [10.07, 6.839, 18.248], [4.903, 0.517, 23.668], [10.156, 8.246, 21.906], [3.156, 8.247, 21.906], [6.844, 9.583, 17.77], [8.406, 7.134, 22.191], [3.188, 5.623, 19.534], [10.182, 9.353, 17.977], [4.905, 7.134, 22.192], [3.157, 4.47, 23.299], [3.203, 1.735, 18.309], [1.407, 5.765, 23.667], [10.08, 1.785, 18.183], [6.634, 5.722, 19.642], [8.363, 6.84, 20.059], [8.516, 1.763, 15.832], [1.298, 8.102, 18.236], [0.04, 6.595, 14.02], [8.407, 3.327, 23.723], [8.4, 9.579, 19.773], [10.153, 5.717, 21.711], [2.648, 9.745, 17.475], [8.406, 1.883, 22.198], [4.992, 1.597, 20.093], [1.406, 3.324, 23.726], [3.149, 0.468, 21.712], [8.838, 4.339, 15.595], [3.156, 5.719, 21.712], [10.152, 0.468, 21.713], [3.103, 0.225, 19.646], [4.906, 8.574, 23.72], [6.653, 0.468, 21.712], [8.665, 3.018, 17.407], [4.794, 9.654, 19.318], [1.403, 0.516, 23.671], [6.658, 5.718, 21.709], [6.659, 2.997, 21.909], [3.155, 9.721, 23.297], [1.602, 1.725, 16.364], [5.738, 2.882, 12.23], [5.69, 3.488, 16.681], [6.416, 0.688, 15.826], [3.152, 5.855, 16.069], [10.017, 6.076, 15.987], [2.632, 2.146, 14.432], [2.153, 10.257, 14.826], [1.356, 8.158, 12.276], [3.687, 8.978, 14.252], [8.416, 1.549, 20.148], [3.506, 3.91, 15.003], [5.049, 8.579, 15.808], [1.395, 6.799, 16.564], [1.467, 2.898, 11.327], [6.925, 7.009, 14.649], [1.711, 5.366, 12.473], [9.213, 2.712, 14.174], [6.758, 1.843, 18.127]]}, "structure_after_r2SCAN": {"cell_angstrom": [10.5, 10.5, 29.0], "elements": "O O O O O O O O O O Si O O Si O Si O Si Si Si O O Si O Si Si O O O O O O O O O Si Si Si Si O O O O Si Si Si Si O O O O O O Si O Si Si Si O Si Si O O O Si O O O O O O O Hf O O Hf O O O Hf Hf O Hf O Hf Hf Hf Hf O Hf O O Hf O O O Hf Hf Hf O O O O O O O O O O O O Hf Hf O Hf Hf O O O Hf O O Hf O O O O O Hf O O O O O O Hf O O Hf O O O O Hf O In O Sr In In In O O In O O O O O Sr O In O", "tags": "0000001010011001100101110011100000010111111100110101001010111010101111111112112222111122112121221122222111122212112212111111212121221221221122221111111111111111111", "positions_angstrom": [[5.554, 1.892, 6.25], [6.562, 4.452, 5.742], [10.26, 9.547, 7.688], [0.335, 1.472, 8.806], [4.855, 10.169, 7.615], [3.696, 0.195, 5.274], [9.094, 7.315, 16.058], [0.95, 10.071, 5.361], [3.149, 8.611, 10.396], [6.982, 8.707, 7.716], [5.445, 3.518, 6.544], [3.095, 6.953, 13.918], [3.816, 2.121, 12.245], [2.313, 3.588, 6.178], [0.058, 5.784, 7.953], [3.162, 7.487, 9.216], [5.709, 4.838, 12.25], [0.138, 5.9, 6.339], [1.889, 1.726, 8.41], [3.463, 0.37, 16.428], [4.656, 7.613, 8.52], [2.566, 5.961, 9.626], [1.646, 6.746, 13.135], [8.247, 4.25, 9.825], [2.177, 0.62, 5.734], [10.296, 10.442, 9.016], [6.734, 2.926, 13.966], [2.179, 0.221, 11.814], [6.851, 1.622, 10.86], [8.821, 9.131, 5.657], [3.919, 3.954, 6.087], [5.776, 3.847, 8.134], [0.394, 7.495, 5.989], [2.238, 0.575, 7.343], [6.264, 9.827, 5.474], [6.124, 9.13, 11.595], [7.304, 8.705, 6.102], [2.655, 1.661, 11.199], [1.007, 6.355, 9.123], [5.708, 5.393, 15.092], [8.883, 0.224, 9.793], [6.123, 5.744, 9.897], [1.695, 7.733, 8.455], [1.048, 3.936, 12.314], [7.601, 5.665, 6.184], [6.919, 4.729, 8.938], [8.155, 0.695, 11.207], [5.094, 9.758, 12.644], [7.612, 5.646, 7.807], [9.942, 4.163, 11.95], [9.173, 5.46, 5.738], [9.085, 1.415, 12.305], [2.057, 3.175, 7.726], [10.387, 9.056, 6.145], [0.686, 9.595, 10.086], [5.102, 0.3, 6.13], [6.422, 5.996, 11.456], [5.566, 8.991, 8.48], [10.392, 6.111, 10.32], [1.842, 9.261, 11.152], [9.188, 5.136, 10.871], [7.103, 7.134, 5.647], [6.083, 7.502, 11.947], [1.957, 2.213, 5.312], [5.813, 3.755, 15.067], [1.336, 4.87, 5.828], [5.829, 9.374, 10.014], [8.716, 4.004, 18.801], [1.036, 3.114, 13.723], [8.074, 5.968, 11.728], [2.958, 1.505, 9.62], [7.599, 9.762, 11.87], [5.374, 2.312, 17.919], [5.009, 0.968, 16.234], [10.873, 3.845, 17.402], [1.941, 6.688, 21.907], [4.018, 6.591, 17.649], [1.847, 1.211, 19.783], [8.94, 5.323, 23.383], [10.691, 4.023, 23.012], [5.443, 1.439, 21.91], [5.443, 5.32, 23.379], [10.557, 4.953, 19.276], [5.585, 3.911, 19.189], [1.861, 2.512, 18.103], [8.962, 7.773, 18.02], [7.189, 9.272, 23.009], [7.194, 4.027, 23.01], [7.135, 6.533, 17.806], [7.326, -0.021, 19.296], [7.189, 7.799, 21.617], [1.879, 3.97, 19.53], [1.94, 1.437, 21.911], [2.119, 6.492, 19.62], [1.94, 8.128, 23.432], [8.939, 0.07, 23.387], [5.653, 7.872, 17.617], [10.634, -0.126, 19.305], [10.689, 9.274, 23.01], [3.692, 2.549, 21.626], [10.691, 2.549, 21.624], [8.938, 8.129, 23.429], [5.444, 2.88, 23.436], [5.41, 6.405, 19.806], [1.989, 9.133, 19.524], [3.592, 3.794, 17.607], [10.629, 6.447, 17.997], [5.437, 0.07, 23.382], [10.691, 7.799, 21.62], [3.691, 7.8, 21.62], [7.372, 9.158, 17.589], [8.94, 6.687, 21.905], [3.742, 5.15, 19.237], [10.73, 8.953, 17.744], [5.44, 6.688, 21.905], [3.692, 4.023, 23.012], [3.586, 1.205, 18.071], [1.942, 5.319, 23.38], [10.566, 1.378, 17.89], [7.129, 5.225, 19.356], [8.9, 6.403, 19.784], [8.985, 1.505, 15.534], [1.851, 7.717, 17.974], [0.284, 6.482, 13.911], [8.942, 2.88, 23.437], [8.945, 9.175, 19.555], [10.688, 5.271, 21.424], [3.276, 9.376, 17.203], [8.941, 1.437, 21.912], [5.51, 1.169, 19.738], [1.94, 2.877, 23.44], [3.683, 0.022, 21.426], [9.069, 4.211, 15.38], [3.691, 5.272, 21.426], [10.686, 0.021, 21.427], [3.64, -0.294, 19.417], [5.44, 8.128, 23.433], [7.188, 0.022, 21.426], [9.096, 2.613, 17.187], [5.325, 9.16, 19.132], [1.938, 0.069, 23.384], [7.192, 5.272, 21.422], [7.194, 2.55, 21.623], [3.689, 9.275, 23.01], [2.264, 1.574, 16.195], [5.803, 2.792, 12.109], [6.402, 3.365, 16.509], [7.128, 0.022, 15.578], [3.672, 5.5, 15.727], [10.498, 5.696, 15.862], [2.805, 1.986, 14.261], [3.174, 10.377, 14.792], [1.452, 8.123, 12.226], [4.196, 8.712, 14.185], [8.94, 1.145, 19.856], [4.184, 3.506, 14.766], [5.648, 8.257, 15.596], [1.923, 6.366, 16.293], [1.577, 2.878, 11.202], [7.673, 6.575, 14.455], [1.88, 5.317, 12.3], [9.183, 2.705, 13.906], [7.334, 1.42, 17.816]]}, "run_times": ["melt and quench of 2 cells with the learned potential PET-MAD, 64 runs (163 atoms): 2,027 to 4,912 s each on 4 vCPUs (AMD EPYC, Intel Xeon).", "r²SCAN relaxation, 127 runs (163 atoms): 136 to 1,043 s each on 16 vCPUs (AMD EPYC, Intel Xeon).", "HSE06 single point, 4 runs (163 atoms): 420 to 833 s each on 16 vCPUs (AMD EPYC, Intel Xeon)."]}